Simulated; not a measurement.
{"fragment": "NH2NH", "formula": "H3N2", "face": "Ir(111)", "about": "Part of a network of reactions for the thermal atomic layer deposition of Ir on itself. The slab was cut from the crystal at rev-vdW-DF2's lattice (a = 3.859 Å), and is 11.1 Å thick, with its lowest 67% of atoms held. In rev-vdW-DF2's tests of this slab with Cl, CO and an adatom, a finer k-mesh than the energies' moved an energy of adsorption by up to 0.02 eV (1.0%), a wider cell (where the site was the same) by 0.05 eV (2.3%), and more held layers by 0.06 eV (2.9%), where the percentages are of those energies' mean size.", "method": "Plane-wave PAW DFT. rev-vdW-DF2 made the structures and vibrations, from starts that learned potentials proposed, and r²SCAN+rVV10, optB88-vdW and RPBE are single points on those structures. optB88-vdW is close kin to rev-vdW-DF2, so their agreement shows little, and RPBE has no dispersion, so it binds large fragments too weakly. A star marks what is adsorbed. Each fragment is alone in its cell on a clean face, where a film that grows is crowded and rough. Energies are electronic, with no zero-point energy unless they say so. The slab is Ir96, with its lowest 64 atoms held, in a cell of 1.03 nm² by 27.5 Å, with a dipole correction. Its k-mesh is 2×2 shifted for structures and 3×3 shifted for energies, which are extrapolated from a Gaussian smearing of 0.2 eV. Each energy had a search for lower electronic states. rev-vdW-DF2's also tested for a magnet, and the other methods have spin only where it found one. Free molecules and solids were relaxed in rev-vdW-DF2 too, in cells and meshes of their own, and each method has one cutoff for them and the slab. Atoms count as bonded within 1.22 times the sum of their covalent radii plus 0.1 Å, and hollows of different stacking aren't told apart. Wavenumbers are with the slab held still, so by the reduced mass the stretch of a bond to one of its atoms is too low, by up to about half where that atom is much the lighter.", "search": "The learned potential PET-MAD relaxed 40 starts, which were made by docking it at random sites. It then tried 16 changes to the lowest. Another learned potential relaxed 96 more starts. DFT relaxed 2 of the proposed structures.", "known_errors": ["Against 9 binding energies of H, O and small molecules on Ru, Rh and Ir, derived from measurements, the mean absolute error was 0.33 eV (29% of the mean size) in rev-vdW-DF2, 0.49 (43%) in r²SCAN+rVV10, 0.33 (29%) in optB88-vdW and 0.29 (25%) in RPBE. In rev-vdW-DF2, all of them were too strong. RPBE's error is mostly that of NH₃ and two alkanes, which it binds too weakly or not at all. In rev-vdW-DF2, 7 differences between them of over 0.2 eV (0.61 on average) were 25% off, and 100% had the right sign. So rev-vdW-DF2 missed our pass mark (0.2 eV and 25%, with differences under 50% off and 85% right in sign). Trends between faces are barely tested. No measured case had a halogen, a precursor or a large ligand, or was on Mo or a compound.", "A random 75 early fragments were searched again, about three times as hard and from another seed. In rev-vdW-DF2 that found a state over 0.1 eV lower (3% of a mean formation energy) in 6 of them, by at most 0.8 eV. The larger ones among them had had about 50 to 65 starts on PET-MAD, where later ones have 112."], "formation_energy_eV": {"reaction": "2 NH3(g) → NH2NH* + 1.5 H2(g)", "rev-vdW-DF2": 0.34, "r²SCAN+rVV10": 0.27, "optB88-vdW": 0.41, "RPBE": 1.41, "range": "1.14 eV, 188% of their mean size (0.14 eV without RPBE)", "signs": "agree"}, "in_rev-vdW-DF2": {"bonded": "N to 2 Ir; N to 1 Ir", "bonds_to_the_slab_Å": {"N1–Ir(s)": [2.1, 2.11], "N3–Ir(s)": [2.14]}, "own_bonds_Å": {"N1–H2": 1.03, "N1–N3": 1.45, "N3–H4": 1.03, "N3–H5": 1.03}, "bader_charge_e": -0.12, "bader_charges_e": {"N1": -0.65, "H2": 0.39, "N3": -0.65, "H4": 0.4, "H5": 0.4}, "work_function_eV": {"clean": 5.75, "with_it": 4.51}, "d_band_centre_of_the_bonded_atoms_when_clean_eV": -2.13, "largest_move_of_a_slab_atom_Å": 0.09, "wavenumbers_cm-1": "209 256 368 411 517 685 754 886 1057 1195 1280 1539 3266 3325 3364", "poses_and_their_eV_above_it_on_the_structures_mesh": [["N to 2 Ir; N to 1 Ir", 0.0], ["N to 1 Ir (×2)", 0.42]], "structure_Å": "N1 0.00 0.00 1.65; H2 -0.55 -0.31 2.46; N3 1.22 0.70 2.03; H4 1.00 1.56 2.56; H5 1.85 0.08 2.56; Ir(s) 0.43 -1.33 0.07; Ir(s) -0.93 1.04 0.08; Ir(s) 1.89 1.09 0.04"}, "run_times": ["a search for a fragment's poses with the learned potential PET-MAD (101 atoms): 131 s on 16 vCPUs (AMD EPYC).", "relaxations with a learned potential, and not DFT (101 atoms): 8 s on one shared H100.", "rev-vdW-DF2 relaxation of a slab, 3 runs (96 to 101 atoms): 58 to 134 s each on 16 vCPUs (AMD EPYC).", "rev-vdW-DF2 single point on a slab, with a search for lower electronic states, 3 runs (96 to 101 atoms): 30 to 817 s each on 16 vCPUs (AMD EPYC).", "r²SCAN+rVV10 single point on a slab, with a search for lower electronic states, 2 runs (96 to 101 atoms): 206 to 391 s each on 16 vCPUs (AMD EPYC).", "optB88-vdW single point on a slab, with a search for lower electronic states, 2 runs (96 to 101 atoms): 52 to 96 s each on 16 vCPUs (AMD EPYC).", "RPBE single point on a slab, with a search for lower electronic states, 2 runs (96 to 101 atoms): 39 to 88 s each on 16 vCPUs (AMD EPYC).", "rev-vdW-DF2 force constants of an adsorbate by finite differences in the DFT code (101 atoms): 1,594 s on 16 vCPUs (AMD EPYC)."]}